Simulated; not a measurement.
{"fragment": "HCO", "formula": "CHO", "face": "Mo₅Si₃(110)", "about": "Part of a network of reactions for the thermal atomic layer deposition of Mo5Si3 on itself. The slab was cut from the crystal at rev-vdW-DF2's lattice (a = 9.661, c = 4.905 Å), and is 6.8 Å thick, with its lowest 39% of atoms held and Si outermost. In rev-vdW-DF2 it had the lowest surface energy of 18 endings of 3 low-index faces that aren't polar, each in its smallest cell, at chemical potentials midway between those of the film's equilibria with its two neighbouring solids. In rev-vdW-DF2's tests of this slab with Cl, CO and an adatom, a finer k-mesh than the energies' moved an energy of adsorption by up to 0.01 eV (0.7%), a wider cell (where the site was the same) by 0.010 eV (0.5%), and more held layers by 0.11 eV (5.8%), where the percentages are of those energies' mean size.", "method": "Plane-wave PAW DFT. rev-vdW-DF2 made the structures and vibrations, from starts that learned potentials proposed, and r²SCAN+rVV10, optB88-vdW and RPBE are single points on those structures. optB88-vdW is close kin to rev-vdW-DF2, so their agreement shows little, and RPBE has no dispersion, so it binds large fragments too weakly. A star marks what is adsorbed. Each fragment is alone in its cell on a clean face, where a film that grows is crowded and rough. Energies are electronic, with no zero-point energy unless they say so. The slab is Mo30Si24, with its lowest 21 atoms held, in a cell of 1.01 nm² by 22.5 Å, with a dipole correction. Its k-mesh is 2×2 shifted for structures and 3×3 for energies, which are extrapolated from a Gaussian smearing of 0.2 eV. Each energy had a search for lower electronic states. rev-vdW-DF2's also tested for a magnet, and the other methods have spin only where it found one. Free molecules and solids were relaxed in rev-vdW-DF2 too, in cells and meshes of their own, and each method has one cutoff for them and the slab. Atoms count as bonded within 1.22 times the sum of their covalent radii plus 0.1 Å, and hollows of different stacking aren't told apart. Wavenumbers are with the slab held still, so by the reduced mass the stretch of a bond to one of its atoms is too low, by up to about half where that atom is much the lighter.", "search": "The learned potential PET-MAD relaxed 40 starts, which were made by docking it at random sites. It then tried 16 changes to the lowest. Another learned potential relaxed 96 more starts. DFT relaxed 5 of the proposed structures.", "known_errors": ["Against 9 binding energies of H, O and small molecules on Ru, Rh and Ir, derived from measurements, the mean absolute error was 0.33 eV (29% of the mean size) in rev-vdW-DF2, 0.49 (43%) in r²SCAN+rVV10, 0.33 (29%) in optB88-vdW and 0.29 (25%) in RPBE. In rev-vdW-DF2, all of them were too strong. RPBE's error is mostly that of NH₃ and two alkanes, which it binds too weakly or not at all. In rev-vdW-DF2, 7 differences between them of over 0.2 eV (0.61 on average) were 25% off, and 100% had the right sign. So rev-vdW-DF2 missed our pass mark (0.2 eV and 25%, with differences under 50% off and 85% right in sign). Trends between faces are barely tested. No measured case had a halogen, a precursor or a large ligand, or was on Mo or a compound.", "A random 75 early fragments were searched again, about three times as hard and from another seed. In rev-vdW-DF2 that found a state over 0.1 eV lower (3% of a mean formation energy) in 6 of them, by at most 0.8 eV. The larger ones among them had had about 50 to 65 starts on PET-MAD, where later ones have 112."], "first_starts_that_became_something_else_on_PET-MAD": {"CO* + H*": 4}, "formation_energy_eV": {"reaction": "CH4(g) + H2O(g) → HCO* + 2.5 H2(g)", "rev-vdW-DF2": 1.22, "r²SCAN+rVV10": 1.4, "optB88-vdW": 1.15, "RPBE": 1.98, "range": "0.83 eV, 58% of their mean size (0.25 eV without RPBE)", "signs": "agree"}, "in_rev-vdW-DF2": {"bonded": "C to 2 Mo; O to 1 Si", "bonds_to_the_slab_Å": {"C1–Mo(s)": [2.15, 2.15], "O3–Si(s)": [1.71]}, "own_bonds_Å": {"C1–H2": 1.1, "C1–O3": 1.4}, "bader_charge_e": -1.29, "bader_charges_e": {"C1": -0.04, "H2": 0.05, "O3": -1.29}, "work_function_eV": {"clean": 4.92, "with_it": 4.96}, "d_band_centre_of_the_bonded_atoms_when_clean_eV": -0.32, "largest_move_of_a_slab_atom_Å": 0.31, "poses_and_their_eV_above_it_on_the_structures_mesh": [["C to 2 Mo; O to 1 Si", 0.0], ["C to 1 Mo and 1 Si; O to 2 Mo", 0.07], ["C to 1 Mo and 2 Si; O to 1 Si", 0.08], ["C to 1 Mo; O to 1 Mo", 0.22], ["C to 1 Mo and 1 Si; O to 1 Mo and 1 Si", 0.24]], "structure_Å": "C1 0.00 0.00 0.59; H2 0.36 -0.34 1.58; O3 -1.02 0.95 0.74; Mo(s) 1.39 0.62 -0.93; Mo(s) -0.51 -1.44 -0.93; Si(s) -1.61 1.49 -0.77"}, "run_times": ["a search for a fragment's poses with the learned potential PET-MAD (57 atoms): 135 s on 16 vCPUs (Intel Xeon).", "relaxations with a learned potential, and not DFT (57 atoms): 18 s on one shared H100.", "rev-vdW-DF2 relaxation of a slab, 6 runs (54 to 57 atoms): 20 to 130 s each on 16 vCPUs (AMD EPYC, Intel Xeon).", "rev-vdW-DF2 single point on a slab, with a search for lower electronic states, 4 runs (54 to 57 atoms): 14 to 321 s each on 16 vCPUs (AMD EPYC, Intel Xeon).", "r²SCAN+rVV10 single point on a slab, with a search for lower electronic states, 2 runs (54 to 57 atoms): 76 to 105 s each on 16 vCPUs (AMD EPYC, Intel Xeon).", "optB88-vdW single point on a slab, with a search for lower electronic states, 2 runs (54 to 57 atoms): 19 to 43 s each on 16 vCPUs (AMD EPYC, Intel Xeon).", "RPBE single point on a slab, with a search for lower electronic states, 2 runs (54 to 57 atoms): 16 to 47 s each on 16 vCPUs (AMD EPYC, Intel Xeon).", "rev-vdW-DF2 force constants of an adsorbate by finite differences in the DFT code (57 atoms): 186 s on 16 vCPUs (AMD EPYC)."]}